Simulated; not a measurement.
{"formula": "Mn6O5F7", "space_group": "P1", "property": "orbital make-up of the electronic states", "method": {"name": "r²SCAN+U (U = 1.7 eV on Mn), with Löwdin's projections of the states", "program": "our DFT code", "known_error": "In our tests on eleven compounds of Cr to Ni, VASP's U, which acts on other orbitals than our DFT code's, gave the d states 1 to 9 points more of the valence edge, in one made the lowest empty state another band's, and moved the d states' centre up by up to 0.4 eV and the anion's p down by up to 0.6 in the five where those were compared, while another choice of orbitals often changes a share by 10 to 60% of itself."}, "notes": ["Our DFT code projects the states on free atoms' orbitals, made orthogonal by Löwdin's method, and our own script averages over energy, so counts and shares are approximate.", "A shell's centre is the mean energy of the middle 80% of its filled states, over all its element's atoms, and its marks are the means around their 10% and 90% points. Its count includes its share of the bonds, so a formally empty shell has one too.", "What a shell has below the lowest energy that is counted, as in the 2s bands of N, O and F, is left out, so its count can be short.", "Energies are from the valence-band top, and states are counted down to −12 eV. A shell may have gaps between its marks, so its centre is a mean and needn't be a level. Weight in a distant band can pull a mark far out, and the centre too.", "The U lowers the filled states of the shell that it acts on and raises the empty ones, so these figures depend on its size.", "The shares of the highest filled and the lowest empty state are means over any states that are degenerate with them. Those within 0.3 eV can differ, since a flatter band nearby can outweigh that state.", "The rest of the states lies in shells that aren't named, such as most elements' outer s, or in no orbital, as between the atoms. Most metals' empty p shells aren't projected on, so their neighbours' counts and shares take in part of that weight.", "The remaining notes are on the crystal's structure and ground state.", "In our tests on five chlorides and bromides, the gap in r²SCAN with a U was up to 1.5 eV too narrow. We have tested no fluoride, whose gap may be several eV too narrow.", "r²SCAN+U can choose the wrong magnetic order, or give one to a crystal that really has none."], "caution": "The crystal's structure or ground state is in some doubt; see the notes after the results.", "values": {"filled_shells": {"Mn 3d": {"electrons_per_atom": 4.9, "centre_eV": -3.9, "lower_mark_eV": -6.6, "upper_mark_eV": -1.3}, "O 2p": {"electrons_per_atom": 5.1, "centre_eV": -3.51, "lower_mark_eV": -6.1, "upper_mark_eV": -1.2}, "F 2p": {"electrons_per_atom": 5.7, "centre_eV": -5.67, "lower_mark_eV": -7.3, "upper_mark_eV": -3.5}}, "shares_within_0.3_eV_of_the_valence_band_top_percent": {"Mn 3d": 60, "O 2p": 21, "F 2p": 13, "the rest": 6}, "shares_within_0.3_eV_of_the_conduction_band_bottom_percent": {"Mn 3d": 55, "O 2p": 28, "F 2p": 10, "the rest": 7}, "shares_of_the_highest_filled_state_percent": {"Mn 3d": 60, "O 2p": 20, "F 2p": 15, "the rest": 5}, "shares_of_the_lowest_empty_state_percent": {"Mn 3d": 58, "O 2p": 26, "F 2p": 9, "the rest": 8}, "other_spins_edge_below_the_valence_band_top_eV": 1.52, "other_spins_edge_above_the_conduction_band_bottom_eV": 2.56, "top_and_bottom_have_opposite_spins": false}, "structure": {"cell": {"a": 4.689, "b": 5.671, "c": 7.699, "alpha": 86.88, "beta": 88.57, "gamma": 85.44}, "sites": [["Mn", "1a", 0, 0, 0], ["Mn", "1a", 0.0078, 0.3682, 0.6785], ["Mn", "1a", 0.4431, 0.5147, 0.9956], ["Mn", "1a", 0.4818, 0.8445, 0.672], ["Mn", "1a", 0.5236, 0.1836, 0.3335], ["Mn", "1a", 0.9776, 0.6975, 0.3316], ["O", "1a", 0.1805, 0.7157, 0.1063], ["O", "1a", 0.1943, 0.0629, 0.7746], ["O", "1a", 0.2794, 0.5538, 0.7754], ["O", "1a", 0.7895, 0.6531, 0.5642], ["O", "1a", 0.8061, 0.9785, 0.2262], ["F", "1a", 0.1967, 0.4054, 0.4208], ["F", "1a", 0.2823, 0.2145, 0.1124], ["F", "1a", 0.304, 0.9021, 0.4458], ["F", "1a", 0.6717, 0.4889, 0.2112], ["F", "1a", 0.6838, 0.8082, 0.8918], ["F", "1a", 0.7161, 0.1697, 0.5736], ["F", "1a", 0.7622, 0.3, 0.9145]], "relaxed_in": "r²SCAN+U (U = 1.7 eV on Mn)", "starting_structure": "a calculated one from the Materials Project"}, "ground_state": {"method": "r²SCAN+U", "program": "our DFT code", "energy_above_hull_meV_per_atom": 55, "magnetic_order": "ferromagnetic"}, "notes_on_the_results": {"notes": ["The remaining notes are on the crystal's structure and ground state.", "Another structure of this formula, one from the Materials Project in space group C2, lies 18 meV per atom below the crystal.", "The electrons with a U may settle in several states, and this is the lowest that a search found in this cell."]}, "run_times": {"this_property": ["Our DFT code, r²SCAN+U single point with density of states (18 atoms, 120 k-points, 960-point k-mesh for the density of states, spin-polarised): 6.3 min on 16 vCPUs (Intel Xeon)."]}}